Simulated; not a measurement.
{"film": "Mo5Si3", "face": "Mo₅Si₃(110)", "precursor": "Mo(N(CH3)2)4", "co_reactants": ["SiH3CH3"], "about": "A calculated cycle of thermal atomic layer deposition (ALD), in growth on one face of the film itself, so it says nothing of nucleation on another material. Its values are calculated, and use a measurement only where they say so. The precursor and the process may never have been tried, and volatility wasn't calculated. * marks an adsorbed species, (g) a gas and (s) a solid. Formulas show which atoms are joined, and no multiple bonds.", "caveat": "In rev-vdW-DF2's tests of this slab with Cl, CO and an adatom, a finer k-mesh than the energies' moved an energy of adsorption by up to 0.01 eV (0.7%), a wider cell (where the site was the same) by 0.010 eV (0.5%), and more held layers by 0.11 eV (5.8%), where the percentages are of those energies' mean size.", "series": ["Thermal ALD on Mo₅Si₃(110) with SiH3CH3, in which the metal's precursor changes", "Thermal ALD on Mo₅Si₃(110) from Mo(N(CH3)2)4, in which the co-reactant changes", "Thermal ALD from Mo(N(CH3)2)4 and SiH3CH3, in which the film or its face changes"], "method": {"slab": "The slab was cut from the crystal at rev-vdW-DF2's lattice (a = 9.661, c = 4.905 Å), and is 6.8 Å thick, with its lowest 39% of atoms held and Si outermost. In rev-vdW-DF2 it had the lowest surface energy of 18 endings of 3 low-index faces that aren't polar, each in its smallest cell, at chemical potentials midway between those of the film's equilibria with its two neighbouring solids.", "dft": "Plane-wave PAW DFT in our DFT code. Each adsorbed fragment and each step was calculated alone on a slab about 11 to 14 Å wide. Learned potentials proposed poses and paths, and rev-vdW-DF2 gave the structures and the adsorbates' harmonic vibrations. r²SCAN+rVV10, optB88-vdW and RPBE are single points on those. optB88-vdW is close kin to rev-vdW-DF2, so their agreement shows little. RPBE has no dispersion, and can leave a molecule unbound on those structures, which acts as a false barrier to its landing, so its kinetics means little for bulky precursors.", "network": "The steps were listed by rule: the loss of each ligand, the scissions of small fragments, chosen transfers of H and of ligands, and the ways to volatile products. A step outside that list may be faster. A metal complex or silane that any of our cycles doses is taken only in the pose in which it lands, even where a step makes it on the face. Some have a form that is lower by 0.2 to about 2 eV, so such a step can be far too slow. A larger ligand breaks down only by the one or two routes that a rough search with the learned potential PET-MAD found easiest, and takes H in one order. That choice matters: for one Ru precursor, adding other cycles' carbon fragments cut the growth 7 to 600 times, and the precursor's own deposition thousands of times.", "rates": "Harmonic transition-state theory, on the adsorbates' own modes less a saddle's lowest, with those under 50 cm⁻¹ raised to that, and ideal gases with their full entropy. There's no tunnelling, and equivalent paths count once. Diffusion and a molecule's landing in its adsorbed state are assumed to have no barrier. An atom joins or leaves a solid, with no barrier, as a bare adatom. On a flat face a lone one usually lies well above the solid, so the last ligand may leave more easily at a real step or island. A metal atom can also do so with one of the face's O, as at a kink, and in a further run with one halogen. Either can give etching, which may or may not be real. Where DFT's layers of a compound film's own elements, or of Al or Zn, gather into islands, atoms also pass straight between those and the solids, which can speed etching as well as growth, though a step's values are a lone adatom's. Other atoms first have to leave theirs.", "simulation": "Our own mean-field rate equations, with 15 sites a nm² and nothing fitted to measurements, ran from the clean face for up to 100 cycles. Residues can go on building up for thousands, so even a growth that isn't marked as still changing may later fall, or stop. By-products never return, one with a metal, Si or B but no C or H leaves no faster than its vapour pressure in that functional allows (where it isn't also a reactant, and the calculated solids and 100 Pa of O2 can make it up; RPBE's is often many powers of ten above the others', and can give false etching), and the face keeps its structure. In a cycle, residues stay on top and block the face, and a solid that their chemical potentials favour is only noted. The precursor was also run by itself, on the steps that all its cycles on this face share, and once more with its metal's carbides, nitrides, oxides and phosphides free to grow and one atomic layer of the film within reach. Any carbon of its own can also become graphite, with no barrier, in a third such run, and in no other. In those three its own O, and its N except on a nitride, are crowded as its other fragments are. No other solid has a surface of its own, so the model can miss the growth of an oxide that ends a real window. The cycles ended sooner only where they repeated exactly, or were very slow to integrate. Any others are marked as still changing if their deposit varied by over 5% plus 0.005 atoms a nm² in the last 30, unless they swing. A swing's mean can depend on the time steps. The metal and each calculated compound of the film's two elements can grow, with no barrier to nucleation or to mixing, though a bare metal atom reaches a compound only through its pure solid, and one atomic layer of the earlier film can react in each cycle, or in the whole of a reactant's run by itself. Many windows rest on that depth. Si or B that nothing takes up stays adsorbed, so its dose limits itself by assumption. Bare foreign adatoms that are under 1e-20 a site name no solid, unless the face also holds islands of them, or bare carbon chains.", "crowding": "A fragment's binding weakens as in DFT's layers of it, or of one with the same two or more atoms other than H, and steeply beyond the densest, which a small cell can make too sharp for a large ligand. Any other, and NH3, is raised by the layer's spreading pressure times its van der Waals footprint, and if it's volatile by at most its binding. Any attraction in DFT's layers is left out, unless single atoms gather into islands. A gas with a calculated vapour pressure counts as volatile above 1e-4 Pa, a sharp switch that can itself start or stop the growth. Only this cycle's own layers lend their curves, so another cycle on this face may crowd the same fragment differently. A molecule that may lie on top of the layer takes almost no room, so one that evaporates slowly can pile up past a layer. A metal complex's saddle is raised as its reactants are, and any other by the mean of its two sides. There are no hydrogen bonds between unlike species, so NH3 and H2O are hindered too much. In 5678 of our rev-vdW-DF2 calculations of a fragment or a saddle in a layer of another, made after this rule was chosen, the mean rise was 0.52 eV, and 0.80 eV by this rule, whose mean error was 0.50 eV (77% of the rises' mean size). 40% of those layers were of O, CO, Cl or F, and 75% on pure metals. A full layer can jam, since a step's products need their whole size in it, which can give a false lack of growth. Growth can be very sensitive to those sizes: making one residue 7% smaller cut one cycle's a hundredfold, and giving fragments that differ only in H their own sizes, in place of one, moved some onsets by over 200 K, in several functionals alike. The model also assumes that H crowds only H, that bare metal atoms crowd only each other, that a co-reactant's own O, N, halogen, Si, B, Al or Zn species crowd only each other (but for O beside a halide or oxide precursor), and that all the rest crowd each other. In DFT's layers those groups do crowd each other. The assumption stands in for a real layer's defects and for reactions on top of it, so the groups' amounts can add up to more than a real face holds. One further run has a single group. Where a layer was calculated in two cells, and its lone fragment binds more strongly in the wider one than in the narrower, that gain is left out, as is any smaller repulsion."}, "checks_against_measurements": ["This model missed our pass mark against published processes (70% of each outcome right, and temperatures within 50 K, better than guessing their median and 75% in order). So did an earlier version, whose cases guided its changes. It ran at its own doses, on flat faces, and is fitted to no case, but wasn't built blind to any. Growth counted, self-limited or not, at any temperature that the paper tried, unless one foreign solid stayed favoured. The figures are rev-vdW-DF2's. Its new cases are too few for a pass. Of 6 processes that grew the metal, it grew it in 3, but all of those are just old cases with one more dose. In 6 that grew an oxide or a nitride, it grew no metal, but nothing else either. For 7 precursors, its temperatures of decomposition were a mean 219 K from the published ones (42% of the absolute temperature; +162 K with its sign), or 120 K (23%; +40 K) if their carbon can become graphite, against 85 K for guessing their median. Many of the published ones are only upper bounds, and one is disputed. On the old cases, which are no test of the changes, it grew the metal in 19 of the 24 that did (RPBE in 4, and rev-vdW-DF2 in 2 if every adsorbate crowds every other), and wrongly in 3 of the 11 that didn't. It was off by 78 K (16%; +58 K) in 18 lowest reported temperatures of growth, against 47 K for guessing, and by 267 K (50%; +255 K) in 8 of decomposition, or 126 K (24%; +37 K) with graphite, against 86 K. Temperatures outside 50 to 650 °C count as those ends, and without graphite 9 of the 15 precursors didn't decompose below 650 °C. Most of the processes that grew the metal burn the ligands of Ru, Rh or Ir, and none confirms the model's growth from a chloride, or of a silicide or an aluminide.", "The model also missed our pass mark on published processes for Co, Cu, Ni, Pt, W and four nitrides, with no silicide or aluminide among them. They were listed beforehand, but the model was then changed after runs on closely related cycles, and a few weren't calculated. In rev-vdW-DF2 it grew the metal in 13 of 15 that did (7 if every adsorbate crowds every other, and 4 in RPBE), though two of those were only a Cu precursor's own decomposition. The count stayed at 13 until more of nitrogen's steps were added, which made it 14, but that came after these results had been seen, so the gain is no test. It grew the metal in just 2 of 12 more that had been set aside as poorer tests. It grew a conducting nitride in 2 of 10 that did, and only from 450 °C. Of 28 that gave an oxide, another nitride or nothing, it wrongly grew the conductor in 11 (4 with that crowding), and nothing in 14. With O₂ or O₃ as the only co-reactant, all 12 processes of Co, Cu, Ni and W really gave oxides, but it gave the metal in 7. It was off by a mean 122 K (23% of the absolute temperature; +89 K with its sign) in 11 lowest reported temperatures of growth, most of all on the nitrides, against 79 K for guessing their median. In 11 temperatures of decomposition, many only bounds and none on Cu or Ni, it was off by 264 K (51%; +264 K), or 135 K (26%; +84 K) with graphite, against 66 K. Those figures count as 650 °C the 2 that didn't grow below that, and the 7 that didn't decompose (1 with graphite).", "Against the tabulated enthalpies of 26 whole reactions of 12 precursors (halides, carbonyls and RuO₄), for each molecule of precursor, the mean absolute error was 1.57 eV (47% of the mean size) in rev-vdW-DF2, 1.59 (47%) in r²SCAN+rVV10, 1.94 (57%) in optB88-vdW and 1.76 (52%) in RPBE. Every one was too far uphill in every method, so the methods' spread doesn't show this error. VASP repeated three of them in all but RPBE, and was a further 0.05 to 0.36 eV uphill (2% to 13% of the error). In rev-vdW-DF2, 93 differences between them of over 0.3 eV (5.1 on average) were 15% off, and 95% had the right sign. So rev-vdW-DF2 missed our pass mark (0.5 eV and 15%). For 3 that burn two precursors' ligands, the mean absolute error was 5.53 eV (8.9% of the mean size) in rev-vdW-DF2, 4.46 (7.1%) in r²SCAN+rVV10, 5.67 (9.1%) in optB88-vdW and 4.88 (7.8%) in RPBE. So rev-vdW-DF2 missed our pass mark (the same).", "Against 15 barriers of small molecules on Ru, Rh, Ir and NiAl, derived from measurements (three are those of functionals that match molecular beams, one of them RPBE), the mean absolute error was 0.41 eV (46% of the mean size) in rev-vdW-DF2, 0.50 (55%) in r²SCAN+rVV10, 0.35 (39%) in optB88-vdW and 0.16 (18%) in RPBE. On average rev-vdW-DF2 put the 7 from the gas 0.56 eV (77%) too low, the 5 splittings on the surface 0.29 eV (31%) too low and the 3 recombinations 0.28 eV (22%) too high. In rev-vdW-DF2, 29 differences between them of over 0.2 eV (0.87 on average) were 58% off, and 86% had the right sign. So rev-vdW-DF2 missed our pass mark (0.2 eV and 25%, with differences under 50% off and 85% right in sign). RPBE met it. Trends between faces are barely tested. No measured case had a halogen, a precursor or a large ligand, or was on Mo or a silicide.", "Against 9 binding energies of H, O and small molecules on Ru, Rh and Ir, derived from measurements, the mean absolute error was 0.33 eV (29% of the mean size) in rev-vdW-DF2, 0.49 (43%) in r²SCAN+rVV10, 0.33 (29%) in optB88-vdW and 0.29 (25%) in RPBE. In rev-vdW-DF2, all of them were too strong. RPBE's error is mostly that of NH₃ and two alkanes, which it binds too weakly or not at all. So rev-vdW-DF2 missed our pass mark (0.2 eV and 25%, with differences under 50% off and 85% right in sign). Trends between faces are barely tested. No measured case had a halogen, a precursor or a large ligand, or was on Mo or a compound."], "this_network": {"fragments": 61, "steps": {"with a saddle": 93, "with no saddle on their lowest proposed path": 2, "with an estimated top": 3}, "layers": 16}, "how_steps_are_given": "All are for the bare face, and count from reactants that lie apart, so crowding changes them. A rate is the constant times each reactant's coverage, and a landing's is for one site at its dose's pressure. The lists of fastest steps rank only scissions, chosen transfers and desorption, and not additions or most other reverse steps, which may be faster.", "cycle": {"simulation": "rev-vdW-DF2's at 225 °C", "outcome": "unlimited growth, off the film's composition, with solid C favoured; the precursor by itself deposits more if its residues can form MoC", "its last cycle's balance for each Mo atom, to two figures, without traces but with side reactions, which an endless supply of gas can make huge": "Mo(N(CH3)2)4(g) + 2 SiH3CH3(g) → MoSi2(s) + 3.9 CH3NCH2(g) + 0.059 C2H4(g) + 0.97 C2H2(g) + 0.061 HCN(g) + 7 H2(g)", "route": "One closed route along that cycle's net flows, for one unit of MoSi2. Others run beside it, so its net reaction needn't be the balance.", "net": {"reaction": "Mo(N(CH3)2)4(g) + 2 SiH3CH3(g) → MoSi2(s) + 4 CH3NCH2(g) + C2H2(g) + 7 H2(g)", "electronic energy, and free energy at 200, 300 and 400 °C with each gas at 1 bar, in eV": {"rev-vdW-DF2": [5.43, -1.34, -2.5, -3.68], "r²SCAN+rVV10": [6.27, -0.49, -1.65, -2.83], "optB88-vdW": [5.93, -0.84, -2.0, -3.17], "RPBE": [4.83, -1.94, -3.1, -4.27]}, "by_other_methods": {"about": "Enthalpy at 298 K, partly from measurement. The gases and the solid's free atoms are in each method, in Gaussians, with rev-vdW-DF2's vibrations. It has no spin–orbit coupling, whose lowering of a heavy atom would put deposition further downhill. No rate or simulation uses it. Against the tabulated enthalpies of 12 reductions of gaseous halides and oxides by H₂, the mean absolute error was 0.46 eV (20% of the mean size) in ωB97M-V, 0.55 (23%) in ωB97M(2) and 0.35 (15%) in CCSD(T). So ωB97M-V missed our pass mark (0.5 eV and 15%). On the 26 reactions by which the slabs' methods were checked, the mean absolute error was 0.72 eV (21% of the mean size) in ωB97M-V, 0.85 (25%) in ωB97M(2) and 0.32 (9.4%) in CCSD(T). On the 3 that burn ligands, the mean absolute error was 1.68 eV (2.7% of the mean size) in ωB97M-V, 1.68 (2.7%) in ωB97M(2) and 0.32 (2.1%) in CCSD(T) (on the 1 that gave a value). No scored case had Rh or Ir.", "enthalpy_at_25_°C_eV": {"CCSD(T)": 3.55, "ωB97M-V": 3.91, "ωB97M(2)": 4.22}}}, "doses": [{"dose": "Mo(N(CH3)2)4", "sum": "Mo(N(CH3)2)4(g) + 2 Si* → MoSi2(s) + 4 CH3NCH2(g) + 2 H2(g)", "steps": [{"step": "Mo(N(CH3)2)4(g) → Mo(N(CH3)2)4*", "rev-vdW-DF2": [-2.48, 0.0, 3.7, 3.6, 3.6], "r²SCAN+rVV10": [-2.72, 0.0, 3.7, 3.6, 3.6], "optB88-vdW": [-2.58, 0.0, 3.7, 3.6, 3.6], "RPBE": [0.01, 0.01, -6.3, -6.0, -5.7]}, {"step": "Mo(N(CH3)2)4* → Mo(N(CH3)2)3* + N(CH3)2*", "note": "Its lowest proposed path had no saddle. Any further barrier is the height of a pose on that path over the lowest one.", "rev-vdW-DF2": [-1.63, 9.1, 9.6, 9.9], "r²SCAN+rVV10": [-1.6, 0.05, 11.4, 11.5, 11.6], "optB88-vdW": [-1.4, 0.32, 8.6, 9.2, 9.6], "RPBE": [-0.83, 0.44, 7.3, 8.1, 8.7], "log10_prefactor": 12.0}, {"step": "Mo(N(CH3)2)3* → Mo(N(CH3)2)2* + N(CH3)2*", "rev-vdW-DF2": [-1.16, 0.05, 11.4, 11.6, 11.7], "r²SCAN+rVV10": [-1.22, 0.02, 11.8, 11.9, 12.0], "optB88-vdW": [-1.21, 0.0, 12.0, 12.1, 12.1], "RPBE": [-1.48, 0.0, 13.0, 13.1, 13.1], "bonds_at_the_saddle": "Mo–N 2.68 Å", "log10_prefactor": 12.1}, {"step": "Mo(N(CH3)2)2* → Mo(CH3NCH2)(N(CH3)2)* + H*", "times": "4", "rev-vdW-DF2": [-0.5, 0.58, 7.9, 8.8, 9.4], "r²SCAN+rVV10": [-0.48, 0.65, 7.2, 8.2, 8.9], "optB88-vdW": [-0.49, 0.64, 7.3, 8.3, 9.0], "RPBE": [-0.46, 0.64, 7.3, 8.3, 9.0], "bonds_at_the_saddle": "C–H 1.59 Å", "log10_prefactor": 13.9}, {"step": "Mo(CH3NCH2)(N(CH3)2)* → Mo(N(CH3)2)* + CH3NCH2*", "times": "4", "rev-vdW-DF2": [-0.23, 2.5, 4.4, 5.7], "r²SCAN+rVV10": [-0.32, 1.04, 2.2, 4.1, 5.5], "optB88-vdW": [-0.23, 1.03, 2.3, 4.2, 5.6], "RPBE": [-0.38, 0.97, 2.9, 4.8, 6.0], "bonds_at_the_saddle": "Mo–N 2.66 Å", "log10_prefactor": 13.3}, {"step": "Mo(N(CH3)2)* → Mo* + N(CH3)2*", "rev-vdW-DF2": [0.37, 1.36, -2.0, 0.5, 2.2], "r²SCAN+rVV10": [0.41, 1.45, -3.0, -0.3, 1.6], "optB88-vdW": [0.38, 1.36, -2.1, 0.5, 2.2], "RPBE": [0.8, 1.55, -4.0, -1.2, 0.8], "bonds_at_the_saddle": "Mo–N 3.36 Å", "log10_prefactor": 12.5}, {"step": "Mo(N(CH3)2)* + N(CH3)2* → Mo(N(CH3)2)2*", "times": "3", "rev-vdW-DF2": [0.45, 0.98, 2.9, 4.7, 6.0], "r²SCAN+rVV10": [0.46, 1.01, 2.6, 4.5, 5.8], "optB88-vdW": [0.49, 0.96, 3.2, 5.0, 6.2], "RPBE": [0.73, 0.85, 4.4, 5.9, 7.0], "bonds_at_the_saddle": "Mo–N 3.44 Å", "log10_prefactor": 13.4}, {"step": "CH3NCH2* → CH3NCH2(g)", "times": "4", "rev-vdW-DF2": [2.3, 2.3, -5.1, -1.0, 1.9], "r²SCAN+rVV10": [2.45, 2.45, -6.7, -2.4, 0.7], "optB88-vdW": [2.28, 2.28, -4.9, -0.9, 2.0], "RPBE": [1.19, 1.19, 6.8, 8.8, 10.2], "log10_prefactor": 19.2}, {"step": "2 H* → H2*", "times": "2", "note": "Its top is the highest of several saddles.", "rev-vdW-DF2": [1.01, 1.18, 2.1, 4.3, 6.0], "r²SCAN+rVV10": [1.17, 1.29, 0.9, 3.4, 5.2], "optB88-vdW": [0.96, 1.14, 2.5, 4.7, 6.3], "RPBE": [0.86, 1.11, 2.8, 5.0, 6.5], "bonds_at_the_saddle": "H–H 0.76 Å", "log10_prefactor": 14.8}, {"step": "H2* → H2(g)", "times": "2", "rev-vdW-DF2": [0.06, 0.06, 11.4, 11.4, 11.3], "r²SCAN+rVV10": [0.05, 0.05, 11.5, 11.4, 11.4], "optB88-vdW": [0.07, 0.07, 11.3, 11.2, 11.2], "RPBE": [-0.01, 0.0, 12.2, 12.0, 11.8], "log10_prefactor": 11.9}, {"step": "Mo* → Mo(s)", "reaction_energy_eV": {"rev-vdW-DF2": -1.62, "r²SCAN+rVV10": -1.6, "optB88-vdW": -1.6, "RPBE": -1.41}}, {"step": "1/2 Mo(s) + Si* → 1/2 MoSi2(s)", "times": "2", "reaction_energy_eV": {"rev-vdW-DF2": -0.9, "r²SCAN+rVV10": -0.98, "optB88-vdW": -0.83, "RPBE": -0.88}}]}, {"dose": "SiH3CH3", "sum": "2 SiH3CH3(g) → C2H2(g) + 5 H2(g) + 2 Si*", "steps": [{"step": "SiH3CH3(g) → SiH3CH3*", "times": "2", "rev-vdW-DF2": [-1.25, 0.0, 5.1, 5.0, 5.0], "r²SCAN+rVV10": [-1.38, 0.0, 5.1, 5.0, 5.0], "optB88-vdW": [-1.15, 0.0, 5.1, 5.0, 5.0], "RPBE": [-0.49, 0.0, 5.1, 5.0, 5.0]}, {"step": "SiH3CH3* → SiH2CH3* + H*, with no saddle by assumption", "times": "2", "note": "Many starts of SiH3CH3* fell apart as they relaxed on the learned potential PET-MAD, so the simulation lets it split and rejoin with no saddle, beside any path that has one. DFT didn't test that.", "reaction_energy_eV": {"rev-vdW-DF2": -0.69, "r²SCAN+rVV10": -0.7, "optB88-vdW": -0.73, "RPBE": -0.69}}, {"step": "SiH2CH3* → SiHCH3* + H*", "times": "2", "rev-vdW-DF2": [-0.06, 0.62, 6.7, 7.8, 8.6], "r²SCAN+rVV10": [-0.13, 0.6, 6.9, 8.0, 8.7], "optB88-vdW": [0.02, 0.66, 6.3, 7.4, 8.3], "RPBE": [-0.03, 0.53, 7.6, 8.6, 9.2], "bonds_at_the_saddle": "Si–H 1.83 Å", "log10_prefactor": 13.2}, {"step": "SiHCH3* → SiCH3* + H*", "times": "2", "rev-vdW-DF2": [-0.3, 0.33, 9.7, 10.2, 10.6], "r²SCAN+rVV10": [-0.32, 0.26, 10.5, 10.9, 11.2], "optB88-vdW": [-0.31, 0.33, 9.7, 10.2, 10.6], "RPBE": [-0.31, 0.16, 11.5, 11.7, 11.9], "bonds_at_the_saddle": "Si–H 1.89 Å", "log10_prefactor": 13.1}, {"step": "SiCH3* → CH3* + Si*", "times": "2", "rev-vdW-DF2": [0.54, 1.45, -2.9, -0.2, 1.6], "r²SCAN+rVV10": [0.59, 1.62, -4.6, -1.7, 0.4], "optB88-vdW": [0.63, 1.51, -3.5, -0.8, 1.2], "RPBE": [0.7, 1.6, -4.5, -1.6, 0.5], "bonds_at_the_saddle": "C–Si 2.22 Å", "log10_prefactor": 12.5}, {"step": "CH3* → CH2* + H*", "times": "2", "rev-vdW-DF2": [-0.02, 0.89, 4.6, 6.1, 7.1], "r²SCAN+rVV10": [-0.08, 0.97, 3.8, 5.4, 6.5], "optB88-vdW": [-0.02, 0.92, 4.4, 5.9, 7.0], "RPBE": [-0.09, 0.92, 4.4, 5.9, 6.9], "bonds_at_the_saddle": "C–H 1.88 Å", "log10_prefactor": 14.0}, {"step": "CH2* → CH* + H*", "times": "2", "rev-vdW-DF2": [-0.2, 0.59, 7.9, 8.8, 9.4], "r²SCAN+rVV10": [-0.19, 0.61, 7.6, 8.6, 9.2], "optB88-vdW": [-0.17, 0.64, 7.3, 8.3, 9.0], "RPBE": [-0.02, 0.67, 7.0, 8.0, 8.8], "bonds_at_the_saddle": "C–H 1.60 Å", "log10_prefactor": 13.9}, {"step": "2 CH* → C2H2*", "rev-vdW-DF2": [-0.11, 1.46, -2.8, -0.1, 1.9], "r²SCAN+rVV10": [-0.1, 1.59, -4.3, -1.3, 0.8], "optB88-vdW": [-0.14, 1.5, -3.2, -0.4, 1.6], "RPBE": [-0.17, 1.45, -2.7, 0.0, 2.0], "bonds_at_the_saddle": "C–C 1.96 Å", "log10_prefactor": 12.8}, {"step": "C2H2* → C2H2(g)", "rev-vdW-DF2": [2.72, 2.72, -10.9, -6.0, -2.6], "r²SCAN+rVV10": [2.94, 2.94, -13.3, -8.0, -4.2], "optB88-vdW": [2.65, 2.65, -10.1, -5.4, -2.0], "RPBE": [2.07, 2.07, -3.9, -0.2, 2.3], "log10_prefactor": 17.9}, {"step": "2 H* → H2*", "times": "5", "values": "as above"}, {"step": "H2* → H2(g)", "times": "5", "values": "as above"}]}]}, "competing_reactions": {"fastest_steps_of_each_reactant_and_ligand": {"Mo(N(CH3)2)4*": [{"step": "Mo(N(CH3)2)4* → Mo(N(CH3)2)3* + N(CH3)2*", "values": "as above"}, {"step": "Mo(N(CH3)2)4* → Mo(CH3NCH2)(N(CH3)2)3* + H*", "rev-vdW-DF2": [-0.48, 0.99, 4.1, 5.7, 6.8], "r²SCAN+rVV10": [-0.49, 1.07, 3.3, 5.0, 6.2], "optB88-vdW": [-0.29, 1.05, 3.5, 5.2, 6.4], "RPBE": [0.35, 1.17, 2.2, 4.1, 5.5], "bonds_at_the_saddle": "C–H 1.61 Å", "log10_prefactor": 14.4}, {"step": "Mo(N(CH3)2)4* → Mo(N(CH3)2)4(g)", "rev-vdW-DF2": [2.48, 2.48, -3.5, 0.8, 3.9], "r²SCAN+rVV10": [2.72, 2.72, -6.1, -1.3, 2.0], "optB88-vdW": [2.58, 2.58, -4.6, -0.1, 3.1], "RPBE": [-0.01, 0.0, 13.0, 13.1, 13.1], "log10_prefactor": 22.6}], "SiH3CH3*": [{"step": "SiH3CH3* → SiH2CH3* + H*", "rev-vdW-DF2": [-0.69, 0.02, 12.7, 12.7, 12.7], "r²SCAN+rVV10": [-0.7, 0.03, 12.6, 12.7, 12.7], "optB88-vdW": [-0.73, 0.02, 12.7, 12.7, 12.7], "RPBE": [-0.69, 0.02, 12.8, 12.8, 12.8], "bonds_at_the_saddle": "Si–H 1.95 Å", "log10_prefactor": 12.9}, {"step": "SiH3CH3* → SiH3CH3(g)", "rev-vdW-DF2": [1.25, 1.25, 3.6, 5.8, 7.3], "r²SCAN+rVV10": [1.38, 1.38, 2.2, 4.7, 6.4], "optB88-vdW": [1.15, 1.15, 4.7, 6.8, 8.2], "RPBE": [0.49, 0.49, 11.7, 12.5, 13.0], "log10_prefactor": 16.8}, {"step": "SiH3CH3* → SiH3* + CH3*", "rev-vdW-DF2": [-0.2, 1.77, -5.9, -2.7, -0.4], "r²SCAN+rVV10": [-0.17, 1.87, -7.0, -3.6, -1.2], "optB88-vdW": [-0.23, 1.85, -6.7, -3.4, -1.0], "RPBE": [-0.05, 1.95, -7.8, -4.3, -1.8], "bonds_at_the_saddle": "C–Si 2.32 Å", "log10_prefactor": 12.9}], "N(CH3)2*": [{"step": "N(CH3)2* → CH3NCH2* + H*", "rev-vdW-DF2": [-0.28, 1.46, -1.0, 1.5, 3.2], "r²SCAN+rVV10": [-0.34, 1.46, -1.1, 1.4, 3.2], "optB88-vdW": [-0.23, 1.58, -2.3, 0.4, 2.3], "RPBE": [-0.11, 1.4, -0.4, 2.0, 3.7], "bonds_at_the_saddle": "C–H 1.42 Å", "log10_prefactor": 14.3}]}, "the_precursor_alone": {"gases_given_off_less_taken_up_per_nm2": {"CH3NCH2(g)": 460, "H2(g)": 320, "Mo(N(CH3)2)4(g)": -130, "HCN(g)": 42, "C2H2(g)": 18, "C2H4(g)": 0.43}, "left_on_each_nm2": {"CHC*": 2.0, "CH*": 0.15, "C*": 0.15, "CN*": 0.14, "C2*": 0.11}, "one_of_its_routes": "Mo(N(CH3)2)4(g) → Mo(s) + 4 CH3NCH2(g) + 2 H2(g)", "steps": [{"step": "Mo(N(CH3)2)4(g) → Mo(N(CH3)2)4*", "values": "as above"}, {"step": "Mo(N(CH3)2)4* → Mo(N(CH3)2)3* + N(CH3)2*", "values": "as above"}, {"step": "Mo(N(CH3)2)3* → Mo(N(CH3)2)2* + N(CH3)2*", "values": "as above"}, {"step": "Mo(N(CH3)2)2* → Mo(CH3NCH2)(N(CH3)2)* + H*", "times": "4", "values": "as above"}, {"step": "Mo(CH3NCH2)(N(CH3)2)* → Mo(N(CH3)2)* + CH3NCH2*", "times": "4", "values": "as above"}, {"step": "Mo(N(CH3)2)* → Mo* + N(CH3)2*", "values": "as above"}, {"step": "Mo(N(CH3)2)* + N(CH3)2* → Mo(N(CH3)2)2*", "times": "3", "values": "as above"}, {"step": "CH3NCH2* → CH3NCH2(g)", "times": "4", "values": "as above"}, {"step": "2 H* → H2*", "times": "2", "values": "as above"}, {"step": "H2* → H2(g)", "times": "2", "values": "as above"}, {"step": "Mo* → Mo(s)", "values": "as above"}]}, "by_thermodynamics": {"Mo(N(CH3)2)4": {"reaction": "11/7 Mo5Si3(s) + Mo(N(CH3)2)4(g) → 6/7 MoSi2(s) + Si3N4(s) + 8 MoC(s) + 12 H2(g)", "electronic energy, and free energy at 200, 300 and 400 °C with each gas at 1 bar, in eV": {"rev-vdW-DF2": [-5.93, -13.85, -14.94, -16.07], "r²SCAN+rVV10": [-5.42, -13.34, -14.43, -15.56], "optB88-vdW": [-6.25, -14.17, -15.27, -16.4], "RPBE": [-1.61, -9.53, -10.62, -11.75]}}, "SiH3CH3": {"reaction": "3/7 Mo5Si3(s) + SiH3CH3(g) → 8/7 MoSi2(s) + MoC(s) + 3 H2(g)", "electronic energy, and free energy at 200, 300 and 400 °C with each gas at 1 bar, in eV": {"rev-vdW-DF2": [-0.16, -1.35, -1.52, -1.71], "r²SCAN+rVV10": [0.06, -1.12, -1.3, -1.48], "optB88-vdW": [0.1, -1.09, -1.27, -1.45], "RPBE": [0.47, -0.71, -0.89, -1.07]}}}, "decomposition_in_the_gas": {"method": "Single points in Gaussian bases in our DFT code, on PBE0-D3(BJ) structures, for the single steps that a search with the learned potential OrbMol-v2 found likeliest. Saddles have transition-state theory's rates, and bonds that break without one a ceiling, from rejoining at every collision. Surfaces, chains and routes of several steps aren't counted, and can be far faster. Against 5 measured rates of silanes' and aluminium alkyls' eliminations at high pressure, the rates were off by a mean factor of 18.1 in ωB97M-V, 19.8 in PBE0-D3(BJ) and 86.0 in r²SCAN-D4. So ωB97M-V missed our pass mark (tenfold, with differences under 50% off and 85% right in sign). No transition metal's rate was checked, nor the slowing at low pressure. These rates aren't in the simulation.", "Mo(N(CH3)2)4": {"fastest_at_400_°C": "Mo(N(CH3)2)4 → Mo(N(CH3)2)3(CH3N) + CH3", "log10 of a ceiling on the calculated channels' forward rate per second at 200, 300 and 400 °C": {"ωB97M-V": [-1.0, 2.5, 5.1], "PBE0-D3(BJ)": [0.7, 4.1, 6.2], "r²SCAN-D4": [4.8, 6.6, 6.8], "ωB97M(2)": [0.7, 4.1, 6.2]}}, "SiH3CH3": {"fastest_at_400_°C": "SiH3CH3 → SiHCH3 + H2", "doubts": ["This molecule is one of the check's. At 915 °C and high pressure, ωB97M-V's rate for single molecules is 1.8 times too slow."], "log10 of the calculated channels' forward rate per second at 200, 300 and 400 °C": {"ωB97M-V": [-14.1, -9.2, -5.7], "PBE0-D3(BJ)": [-12.9, -8.2, -4.9], "r²SCAN-D4": [-12.6, -7.9, -4.7], "ωB97M(2)": [-15.1, -10.0, -6.4], "CCSD(T)": [-14.6, -9.5, -6.0]}}}}, "simulated_growth": {"about": "Simulated every 25 °C. Growth is the metal's atoms a nm² in the last cycle, and counts from 0.15. That deposit may then still be changing, by tenfold or more. What one reactant deposits otherwise is named at about that share, and etching is a net loss of the metal. Such rates assume an endless supply of gas. Self-limited growth needn't be saturated, since the cycle may clear the residues that stop a reactant by itself. A window is where growth is self-limited, the metal's share of the deposit is within 9 at.% of the film's, the precursor doesn't go on depositing with its residues, and no foreign solid is named. One is named only if it's favoured at the end of every dose (in unlimited growth, of the precursor's), among the elements and the incomplete set of compounds, nearly all binary, that were calculated. The face also has to hold over one atom a nm² of each of its foreign elements, even if only in whole ligands, so a solid may be favoured within a window too. Of several, the one that gains most for each of its atoms is named, though another may be more stable. All four functionals put every checked deposition from a halide, a carbonyl or RuO4 too far uphill, by about half of its enthalpy's mean size, so a lack of growth, or etching, may be false even where they agree.", "doubt": "Any metal from the precursor by itself grows at this compound face's rates, though it would soon cover the face, so such growth may be false. The precursor's carbon has no sink in the model's main runs, so any that stays shuts the face, and limits the growth by assumption. A lack of deposition by the precursor alone, or a window's upper end, is therefore no sign that it's stable.", "rev-vdW-DF2": {"Mo in a cycle": [0, 0.011, 0.1, 1.0, 8.6, 41, 120], "Si in a cycle": [0, 0.086, 0.2, 2.0, 17, 83, 240], "Mo from the precursor alone, with no sink for its carbon": [0, 0.005, 0.17, 0.97, 9.0, 44, 120], "the same if its residues can form solids": [0, 0.005, 0.21, 1.9, 19, 110, 470], "Mo from the precursor alone, if its residues can form solids, and its carbon graphite, with no barrier": [0, 0.005, 0.21, 1.9, 19, 110, 480], "still_changing_in_the_last_cycle": "175 °C", "earlier_cycles_that_did_grow_where_the_last_doesn't,_if_ten_or_more": {"200 °C": 10}, "C left in broken ligands by its first dose": [5.7, 0.22, 0.87, 3.6, 4.6, 4.7, 4.7], "at_200_°C_where_the_cycles_give_no_growth": {"left_on_each_nm2": {"Si*": 18, "CH*": 4.8, "Mo(N(CH3)2)*": 0.44, "C2H2*": 0.15}, "most_limiting_step": "2 CH* → C2H2*, in the dose and purge of SiH3CH3. Its barrier on the bare face is 1.46 eV. Made ten times faster both ways, it raises the growth a few cycles later from 0.1 to 0.18, the most of 18 tried that pile up no residue."}}, "r²SCAN+rVV10": {"°C": [100, 150, 200, 250, 300, 350, 400], "Mo in a cycle": [0, 0, 0.033, 0.26, 2.0, 28, 170], "Si in a cycle": [0, 0, 0.15, 0.53, 4.1, 56, 330], "Mo from the precursor alone, with no sink for its carbon": [0, 0, 0.032, 0.39, 1.6, 24, 170], "the same if its residues can form solids": [0, 0, 0.032, 0.67, 6.2, 46, 290], "Mo from the precursor alone, if its residues can form solids, and its carbon graphite, with no barrier": [0, 0, 0.032, 0.67, 6.2, 46, 290], "still_changing_in_the_last_cycle": "225 °C", "earlier_cycles_that_did_grow_where_the_last_doesn't,_if_ten_or_more": {"225 °C": 13}, "C left in broken ligands by its first dose": [3.7, 0.17, 0.078, 0.92, 4.3, 4.5, 4.5], "at_225_°C_where_the_cycles_give_no_growth": {"left_on_each_nm2": {"Si*": 15, "CH*": 4.7, "Mo(N(CH3)2)*": 0.87, "SiCH3*": 0.82}, "most_limiting_step": "CH2* + CH* → CH2CH*, in the dose and purge of SiH3CH3. Its barrier on the bare face is 1.16 eV. Made ten times faster both ways, it raises the growth a few cycles later from 0.13 to 0.26, the most of 19 tried that pile up no residue."}}, "optB88-vdW": {"°C": [100, 150, 200, 250, 300, 350, 400], "Mo in a cycle": [0, 0.01, 0.086, 0.76, 13, 60, 190], "Si in a cycle": [0, 0.023, 0.17, 1.5, 25, 120, 380], "Mo from the precursor alone, with no sink for its carbon": [0, 0, 0.18, 0.51, 6.7, 57, 190], "the same if its residues can form solids": [0, 0, 0.21, 0.58, 8.9, 80, 310], "Mo from the precursor alone, if its residues can form solids, and its carbon graphite, with no barrier": [0, 0, 0.21, 0.58, 8.9, 80, 310], "still_changing_in_the_last_cycle": "175 °C", "earlier_cycles_that_did_grow_where_the_last_doesn't,_if_ten_or_more": {"200 °C": 11}, "C left in broken ligands by its first dose": [4.8, 0.16, 0.62, 3.0, 4.2, 4.0, 3.7], "at_200_°C_where_the_cycles_give_no_growth": {"left_on_each_nm2": {"Si*": 17, "CH*": 5.2, "Mo(N(CH3)2)*": 0.41, "SiCH3*": 0.14}, "most_limiting_step": "CH2* + CH* → CH2CH*, in the dose and purge of SiH3CH3. Its barrier on the bare face is 1.05 eV. Made ten times faster both ways, it raises the growth a few cycles later from 0.086 to 0.24, the most of 18 tried that pile up no residue."}}, "RPBE": {"°C": [100, 150, 200, 250, 300, 350, 400], "Mo in a cycle": [0, 0, 0, 0, 0, 0, 0], "Si in a cycle": [0, 0.029, 0, 0, 0, 0, 0], "Mo from the precursor alone, with no sink for its carbon": [0, 0, 0, 0, 0, 0, 0], "Mo from the precursor alone, if its residues can form solids, and its carbon graphite, with no barrier": [0, 0, 0, 0, 0, 0, 0], "C left in broken ligands by its first dose": [0, 0, 0, 0, 0, 0, 0], "at_400_°C_where_the_cycles_give_no_growth": {"left_on_each_nm2": {"Si*": 18, "C*": 0.21}}}, "rev-vdW-DF2, if every adsorbate crowds every other": {"50 °C": "no growth of Mo5Si3", "75 to 225 °C": "no growth of Mo5Si3, with solid C favoured", "250 °C": "no growth of Mo5Si3, with solid C favoured; the precursor by itself deposits more if its residues can form Mo2N", "275 °C": "no growth of Mo5Si3; the precursor by itself deposits more if its residues can form Mo2N", "300 °C": "unlimited growth, off the film's composition, with solid C favoured; the precursor by itself deposits more if its residues can form Mo2C", "325 to 450 °C": "unlimited growth, off the film's composition, with solid C favoured", "475 °C": "unlimited growth, with solid C favoured; the precursor by itself deposits more if its residues can form Mo2C", "500 °C": "unlimited growth, off the film's composition, with solid C favoured; the precursor by itself deposits more if its residues can form Mo2C", "525 to 575 °C": "no growth of Mo5Si3; the precursor by itself deposits more if its residues can form MoC", "600 to 650 °C": "no growth of Mo5Si3"}}, "one_simulated_cycle": {"about": "Only the largest amounts are given.", "doses": [{"dose": "Mo(N(CH3)2)4", "gases_given_off_less_taken_up": {"CH3NCH2(g)": 1.2, "H2(g)": 0.62, "Mo(N(CH3)2)4(g)": -0.35, "C2H2(g)": 0.16, "HCN(g)": 0.0069, "C2H4(g)": 0.0051}, "left_after_its_purge": {"Si*": 18, "CH*": 4.4, "Mo(N(CH3)2)*": 0.36, "CHC*": 0.24, "C2H2*": 0.15, "Mo(CH3NCH2)*": 0.09}, "change_in_solids": {"MoSi2(s)": 0.15}}, {"dose": "SiH3CH3", "gases_given_off_less_taken_up": {"H2(g)": 1.9, "SiH3CH3(g)": -0.71, "CH3NCH2(g)": 0.2, "C2H2(g)": 0.18, "C2H4(g)": 0.016, "HCN(g)": 0.015}, "left_after_its_purge": {"Si*": 18, "CH*": 4.7, "CHC*": 0.28, "C2H2*": 0.17, "Mo(N(CH3)2)*": 0.17, "Mo(CH3NCH2)*": 0.069}, "change_in_solids": {"MoSi2(s)": 0.21}}]}, "simulated_window_up_to_400_°C": {"rev-vdW-DF2": "none", "r²SCAN+rVV10": "none", "optB88-vdW": "none", "RPBE": "none", "agreement": "No functional has one.", "rev-vdW-DF2, if every adsorbate crowds every other": "none"}}